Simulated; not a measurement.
{"material": "amorphous B₀.₉Si₀.₁O₁.₅₅ on Ge₇Sn", "family": "amorphous insulators on silicon, germanium and other cubic channels", "design": {"channel": "Ge7Sn", "host": "B", "guest": "Si", "share": 0.1, "nitrogen": 0}, "what": "one cell of amorphous B₀.₉Si₀.₁O₁.₅₅", "formula": "B46O79Si5", "method": "Quenched from the melt with the learned potential PET-MAD, which also gave the vibrations, and relaxed with its cell in r²SCAN (our DFT code). The gap with vibrations is from one snapshot, so its difference from the gap at rest is noisy. A gap is at Γ. It passes over one filled level for every 20 anions, and up to as many empty ones that are spread over fewer than ten atoms. The optical permittivity is from r²SCAN in VASP.", "check_against_measurements": {"summary": "This method failed its check, against internal photoemission from one group on 12 channels and photoemission from seven groups on silicon. Between channels, a change in the insulator's conduction edge over the channel's valence edge was 0.68 eV off (root mean square), where 0.5 was allowed and predicting no change gives 0.70. A change of insulator was 0.69 eV off for electrons, against 0.64, and 0.87 for holes, against 0.92. Without silica, both were about twice as far off as predicting no change. Against internal photoemission, the conduction edges of insulators other than silica lay 0.5 eV too low on silicon, on average, and 0.5 eV too high on germanium. Barriers for holes were 0.7 eV too high on average, and Al₂O₃'s and HfO₂'s on silicon 0.9 to 2.3 eV too high. Nine of the alloy channels weren't compared, SiGe among them. The channel's gap, which the barrier for electrons subtracts, is unchecked, as are the density, the permittivity and the bonds.", "properties": {}}, "caveats": ["By our own rule, a cell is partly crystallised if its cations' strongest Bragg peak is over half a perfect crystal's. Glassy ones have 0.15 to 0.4 of it, and some lie between.", "The hybrid's gaps of these glasses can miss those of real films by about 2 eV either way. Silica's is 9.9 eV against a measured 8.9 (Afanas'ev and Stesmans, 2000)."], "quench_ps": 13.8, "partly_crystallised": false, "density_g_cm3": 1.613, "optical_permittivity_zz": 1.943, "gap_ev": {"r2scan": 6.643, "hse06": 7.7, "dielectric_dependent_pbe0": 11.124, "dielectric_dependent_pbe0_with_vibrations": 10.489}, "cations": {"B": {"anions_around": 2.978, "median_bond_angstrom": 1.365}, "Si": {"anions_around": 4.0, "median_bond_angstrom": 1.616}}, "largest_force_left_ev_angstrom": 0.051, "structure_from_learned_potential": {"lattice_angstrom": [[12.238, 0.0, 0.0], [0.0, 12.238, 0.0], [0.0, 0.0, 12.238]], "sites_fractional": [["B", 0.0812, 0.5478, 0.2608], ["Si", 0.2393, 0.7095, 0.8122], ["B", 0.0033, 0.6983, 0.5137], ["O", 0.7405, 0.8164, 0.8145], ["O", 0.2954, 0.2813, 0.0841], ["B", 0.5542, 0.518, 0.2891], ["B", 0.6133, 0.1303, 0.948], ["O", 0.4541, 0.9562, 0.5973], ["B", 0.3419, 0.3792, 0.0554], ["O", 0.3179, 0.8085, 0.0852], ["O", 0.0324, 0.3681, 0.4842], ["B", 0.2143, 0.6926, 0.3041], ["O", 0.6542, 0.8885, 0.9726], ["O", 0.2537, 0.6029, 0.8888], ["B", 0.0099, 0.7044, 0.7909], ["O", 0.7887, 0.0722, 0.4757], ["B", 0.6409, 0.2563, 0.2862], ["O", 0.5784, 0.5075, 0.1804], ["O", 0.9623, 0.8011, 0.5052], ["O", 0.5942, 0.9852, 0.4019], ["O", 0.9198, 0.2147, 0.4755], ["O", 0.1803, 0.9434, 0.9913], ["Si", 0.809, 0.1649, 0.8301], ["B", 0.396, 0.6396, 0.2758], ["B", 0.3107, 0.0129, 0.3776], ["O", 0.429, 0.7131, 0.5666], ["O", 0.6589, 0.1612, 0.2312], ["B", 0.7216, 0.6914, 0.5891], ["O", 0.6583, 0.3385, 0.6139], ["Si", 0.4085, 0.083, 0.8838], ["O", 0.5817, 0.1419, 0.0544], ["O", 0.4161, 0.0316, 0.3487], ["B", 0.1331, 0.0441, 0.9918], ["O", 0.8862, 0.9556, 0.59], ["O", 0.1825, 0.132, 0.0407], ["O", 0.1801, 0.5989, 0.2547], ["B", 0.302, 0.5037, 0.9015], ["O", 0.8225, 0.3766, 0.708], ["O", 0.989, 0.589, 0.2153], ["O", 0.7451, 0.653, 0.4869], ["O", 0.7412, 0.1993, 0.7204], ["O", 0.8932, 0.0651, 0.8122], ["B", 0.5468, 0.3477, 0.6139], ["B", 0.4131, 0.0031, 0.6752], ["O", 0.926, 0.7779, 0.7917], ["O", 0.8048, 0.706, 0.6627], ["B", 0.0328, 0.5029, 0.7492], ["B", 0.7244, 0.4293, 0.3443], ["B", 0.3987, 0.7318, 0.0886], ["O", 0.8058, 0.8574, 0.0813], ["B", 0.5345, 0.7392, 0.5467], ["B", 0.0898, 0.4448, 0.4273], ["B", 0.162, 0.8841, 0.3168], ["O", 0.5434, 0.278, 0.3372], ["O", 0.2912, 0.6873, 0.6938], ["O", 0.2641, 0.9226, 0.3333], ["O", 0.3003, 0.8123, 0.8681], ["O", 0.8974, 0.9539, 0.2222], ["O", 0.4918, 0.3292, 0.519], ["O", 0.1536, 0.5192, 0.4831], ["B", 0.9755, 0.8926, 0.5685], ["O", 0.5355, 0.1163, 0.8692], ["O", 0.0798, 0.0331, 0.7655], ["B", 0.5136, 0.4919, 0.0903], ["B", 0.7928, 0.9741, 0.5291], ["O", 0.4924, 0.3751, 0.7079], ["O", 0.837, 0.6819, 0.2921], ["O", 0.8822, 0.2718, 0.8616], ["B", 0.0003, 0.05, 0.8414], ["B", 0.8866, 0.1142, 0.4412], ["O", 0.0762, 0.4507, 0.3169], ["B", 0.5546, 0.6604, 0.9819], ["B", 0.4262, 0.4611, 0.7338], ["O", 0.5562, 0.8048, 0.4589], ["O", 0.1125, 0.743, 0.8059], ["O", 0.9972, 0.4056, 0.7892], ["O", 0.0867, 0.671, 0.5822], ["O", 0.4065, 0.6503, 0.1641], ["B", 0.5067, 0.0529, 0.4095], ["O", 0.0304, 0.0571, 0.9488], ["B", 0.121, 0.5631, 0.5808], ["O", 0.4299, 0.5504, 0.6675], ["B", 0.7141, 0.9187, 0.0622], ["B", 0.168, 0.1262, 0.4922], ["O", 0.3215, 0.7006, 0.3309], ["B", 0.9001, 0.3531, 0.7868], ["Si", 0.2984, 0.8858, 0.9777], ["O", 0.7139, 0.8962, 0.5248], ["O", 0.3919, 0.9787, 0.9631], ["B", 0.0954, 0.0232, 0.6557], ["O", 0.952, 0.7732, 0.1667], ["O", 0.1405, 0.7742, 0.3245], ["B", 0.6194, 0.8961, 0.4619], ["B", 0.7396, 0.3047, 0.6813], ["O", 0.6866, 0.9991, 0.1339], ["B", 0.6422, 0.101, 0.1399], ["O", 0.3684, 0.0504, 0.7591], ["B", 0.8201, 0.7638, 0.7568], ["O", 0.0821, 0.9528, 0.2838], ["O", 0.9551, 0.0534, 0.378], ["O", 0.4431, 0.4051, 0.0932], ["O", 0.5345, 0.5512, 0.9974], ["B", 0.2689, 0.1977, 0.0168], ["O", 0.8193, 0.4787, 0.3738], ["O", 0.9847, 0.5953, 0.7869], ["B", 0.3842, 0.6494, 0.645], ["O", 0.7267, 0.3275, 0.2977], ["O", 0.5134, 0.1449, 0.4738], ["O", 0.4782, 0.7373, 0.0106], ["O", 0.4629, 0.5693, 0.3289], ["O", 0.1372, 0.109, 0.5998], ["B", 0.516, 0.251, 0.4426], ["O", 0.6151, 0.7061, 0.6179], ["O", 0.331, 0.1809, 0.9236], ["O", 0.0757, 0.9252, 0.6031], ["B", 0.0213, 0.2604, 0.4633], ["O", 0.2588, 0.0776, 0.4524], ["O", 0.3658, 0.4512, 0.8268], ["B", 0.8856, 0.8632, 0.1584], ["O", 0.645, 0.6955, 0.9277], ["Si", 0.8346, 0.6073, 0.4028], ["O", 0.1158, 0.5015, 0.6735], ["O", 0.2802, 0.4516, 0.9973], ["B", 0.9272, 0.6817, 0.2237], ["O", 0.6296, 0.4862, 0.3632], ["O", 0.722, 0.1346, 0.9243], ["B", 0.6804, 0.8003, 0.9061], ["B", 0.9764, 0.9833, 0.2948], ["O", 0.956, 0.6147, 0.4566], ["O", 0.1132, 0.2024, 0.4331]]}, "structure_after_r2scan": {"lattice_angstrom": [[12.025, -0.058, 0.011], [-0.058, 11.763, -1.38], [0.011, -1.38, 14.004]], "sites_fractional": [["B", 0.086, 0.5304, 0.285], ["Si", 0.2229, 0.7166, 0.8052], ["B", 0.993, 0.6959, 0.5252], ["O", 0.7178, 0.7925, 0.7838], ["O", 0.2721, 0.3497, 0.0114], ["B", 0.5573, 0.5377, 0.2324], ["B", 0.6549, 0.1528, 0.9857], ["O", 0.4881, 0.0731, 0.6284], ["B", 0.3489, 0.4335, 0.0054], ["O", 0.346, 0.8262, 0.0594], ["O", 0.0009, 0.3199, 0.4252], ["B", 0.2252, 0.6813, 0.3009], ["O", 0.6956, 0.88, 0.9508], ["O", 0.2176, 0.6075, 0.8578], ["B", 0.9968, 0.7203, 0.7721], ["O", 0.8124, 0.0035, 0.4462], ["B", 0.6464, 0.2354, 0.2949], ["O", 0.601, 0.519, 0.1404], ["O", 0.9805, 0.8097, 0.5258], ["O", 0.561, 0.9871, 0.4392], ["O", 0.9331, 0.1659, 0.4909], ["O", 0.2076, 0.974, 0.0139], ["Si", 0.8226, 0.1796, 0.8574], ["B", 0.4039, 0.6666, 0.2097], ["B", 0.2608, 0.0107, 0.4578], ["O", 0.4118, 0.7144, 0.5925], ["O", 0.6383, 0.1247, 0.2423], ["B", 0.7132, 0.7072, 0.5644], ["O", 0.6624, 0.267, 0.644], ["Si", 0.4465, 0.0809, 0.9038], ["O", 0.6359, 0.1462, 0.0795], ["O", 0.3613, 0.9729, 0.4212], ["B", 0.1471, 0.0604, 0.9892], ["O", 0.8713, 0.9691, 0.598], ["O", 0.1849, 0.1721, 0.0071], ["O", 0.1939, 0.569, 0.2934], ["B", 0.3018, 0.5377, 0.8741], ["O", 0.826, 0.3456, 0.7243], ["O", 0.0126, 0.5833, 0.2349], ["O", 0.7331, 0.6786, 0.4665], ["O", 0.7388, 0.1805, 0.7663], ["O", 0.8991, 0.0657, 0.8422], ["B", 0.5641, 0.3165, 0.629], ["B", 0.4639, 0.0493, 0.706], ["O", 0.9131, 0.794, 0.764], ["O", 0.8016, 0.7251, 0.6277], ["B", 0.0181, 0.503, 0.7336], ["B", 0.7037, 0.4332, 0.3046], ["B", 0.4292, 0.7484, 0.0558], ["O", 0.7986, 0.8012, 0.0617], ["B", 0.513, 0.7478, 0.5641], ["B", 0.0606, 0.4136, 0.4102], ["B", 0.1291, 0.8674, 0.357], ["O", 0.6066, 0.2689, 0.388], ["O", 0.2804, 0.676, 0.7008], ["O", 0.1629, 0.9707, 0.411], ["O", 0.2964, 0.8176, 0.8718], ["O", 0.8948, 0.9052, 0.1981], ["O", 0.5181, 0.2981, 0.5394], ["O", 0.1172, 0.4853, 0.4845], ["B", 0.9705, 0.913, 0.5916], ["O", 0.5704, 0.1312, 0.9193], ["O", 0.0897, 0.0793, 0.8007], ["B", 0.5423, 0.5053, 0.0557], ["B", 0.7895, 0.9653, 0.5287], ["O", 0.5102, 0.384, 0.7066], ["O", 0.8467, 0.6788, 0.3045], ["O", 0.9056, 0.2905, 0.8634], ["B", 0.0095, 0.0592, 0.8643], ["B", 0.8988, 0.0709, 0.4252], ["O", 0.0562, 0.4349, 0.319], ["B", 0.5834, 0.6503, 0.9521], ["B", 0.438, 0.4738, 0.7234], ["O", 0.5128, 0.8278, 0.5073], ["O", 0.1003, 0.7653, 0.7954], ["O", 0.0021, 0.4169, 0.7831], ["O", 0.0541, 0.6543, 0.5924], ["O", 0.4516, 0.6909, 0.1276], ["B", 0.4595, 0.0344, 0.428], ["O", 0.0428, 0.0365, 0.9507], ["B", 0.0837, 0.539, 0.5754], ["O", 0.439, 0.5521, 0.6643], ["B", 0.7301, 0.8865, 0.0449], ["B", 0.1595, 0.1561, 0.5726], ["O", 0.3051, 0.7123, 0.242], ["B", 0.9112, 0.3519, 0.7912], ["Si", 0.3168, 0.8995, 0.9775], ["O", 0.6886, 0.9183, 0.5432], ["O", 0.4204, 0.9844, 0.9654], ["B", 0.0855, 0.0653, 0.702], ["O", 0.9088, 0.6983, 0.1508], ["O", 0.1752, 0.7662, 0.3672], ["B", 0.5868, 0.9123, 0.4966], ["B", 0.7406, 0.2653, 0.7127], ["O", 0.6951, 0.9704, 0.1202], ["B", 0.6582, 0.0812, 0.1455], ["O", 0.4365, 0.0206, 0.7872], ["B", 0.8084, 0.7692, 0.7261], ["O", 0.0421, 0.8593, 0.2927], ["O", 0.9504, 0.0408, 0.3374], ["O", 0.4508, 0.4326, 0.0467], ["O", 0.5845, 0.5477, 0.9799], ["B", 0.2721, 0.2332, 0.9823], ["O", 0.7969, 0.4798, 0.3523], ["O", 0.9705, 0.6069, 0.7691], ["B", 0.3789, 0.6463, 0.6542], ["O", 0.7005, 0.3189, 0.259], ["O", 0.4573, 0.1448, 0.4152], ["O", 0.4993, 0.7298, 0.9772], ["O", 0.4599, 0.5965, 0.258], ["O", 0.1128, 0.1562, 0.6613], ["B", 0.5305, 0.2337, 0.4475], ["O", 0.6075, 0.7083, 0.5984], ["O", 0.3571, 0.1823, 0.9238], ["O", 0.0589, 0.9593, 0.6457], ["B", 0.0194, 0.2393, 0.4783], ["O", 0.2507, 0.0894, 0.5436], ["O", 0.3737, 0.4831, 0.805], ["B", 0.8677, 0.801, 0.1392], ["O", 0.663, 0.6764, 0.891], ["Si", 0.8283, 0.6147, 0.3943], ["O", 0.0794, 0.4801, 0.6491], ["O", 0.315, 0.5242, 0.9671], ["B", 0.9251, 0.6541, 0.2315], ["O", 0.6133, 0.5026, 0.3038], ["O", 0.7553, 0.1881, 0.9582], ["B", 0.6937, 0.7834, 0.8767], ["B", 0.9623, 0.9349, 0.2769], ["O", 0.9435, 0.615, 0.4533], ["O", 0.1217, 0.2275, 0.5159]]}, "run_times": ["r²SCAN and HSE06 on the channel's crystal in our DFT code (8 atoms): 55 s on 16 vCPUs (Intel Xeon).", "melt, quench and vibrations of the glass with PET-MAD, 6 runs (130 atoms): 2,673 to 3,858 s each on 4 vCPUs (AMD EPYC).", "r²SCAN relaxation of the glass in our DFT code, 6 runs (130 atoms): 301 to 851 s each on 16 vCPUs (AMD EPYC).", "levels of the glass in our DFT code, once with HSE06 and twice with dielectric-dependent PBE0, 6 runs (130 atoms): 257 to 444 s each on 16 vCPUs (AMD EPYC).", "melt and quench of the insulator on the channel with PET-MAD, 10 runs (267 atoms): 595 to 1,509 s each on 16 vCPUs (AMD EPYC, Intel Xeon).", "r²SCAN relaxation of the stack in our DFT code, 10 runs (267 atoms): 287 to 730 s each on 16 vCPUs (AMD EPYC, Intel Xeon)."]}